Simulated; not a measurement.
{"formula": "Cs8Au5H", "space_group": "I-4", "property": "plasma frequency and Fermi velocity", "method": {"name": "r²SCAN", "program": "The DFT code and BoltzTraP2 26.3.1", "known_error": "In our tests on 28 metals, its plasma frequencies missed the measured ones by 13% in the median and were mostly too high, most of all in the magnets Fe and FeSn, at 1.7 and 2.6 times the measured."}, "notes": ["BoltzTraP2 interpolated the bands from 376 irreducible k-points. The sums over the Fermi surface are at 300 K, without spin–orbit coupling. The plasma frequency is Drude's, unscreened. All electrons are taken to have one mean free path λ, which isn't calculated. Correlations that make electrons heavier are left out."], "values": {"plasma_frequency_eV": 1.15, "rms_fermi_velocity_1e5_m_per_s": 1.49, "resistivity_times_mean_free_path_1e-16_ohm_m2": 60.9, "lowest_plasma_frequency_eV": 1.01, "highest_plasma_frequency_eV": 1.21, "resistivity_times_mean_free_path_along_best_axis_1e-16_ohm_m2": 55.7, "resistivity_times_mean_free_path_along_worst_axis_1e-16_ohm_m2": 74.9}, "structure": {"cell": {"a": 10.643, "c": 10.83}, "sites": [["Cs", "8g", 0.066, 0.1929, 0.2972], ["Cs", "8g", 0.0765, 0.3239, 0.9441], ["Au", "2a", 0, 0, 0], ["Au", "8g", 0.1247, 0.2509, 0.6213], ["H", "2c", 0, 0.5, 0.25]], "relaxed_in": "r²SCAN", "starting_structure": "a calculated one from the Alexandria database"}, "ground_state": {"method": "r²SCAN", "program": "dft", "energy_above_hull_meV_per_atom": 35, "magnetic_order": "none"}, "notes_on_the_results": {"notes": ["The plasma frequency is 1.21 eV in the ab plane and 1.01 along c, with a root mean square of 1.15. On their own k-mesh, these sums have 1.00 states per eV and atom at the Fermi level.", "The resistivity times λ is 55.7 × 10⁻¹⁶ Ω m² in the ab plane and 74.9 along c, with a harmonic mean of 60.9.", "The remaining notes are on the crystal's structure and ground state.", "The ground state's Fermi level lies about 0.2 eV above a gap of about 2.5 eV, with 2 electrons between them for every 14 atoms."]}, "run_times": {"this_property": ["r²SCAN single point with band energies, 7 runs (14 atoms, 72 k-points): from 13 s (bands at 52 k-points) to 2.6 min (bands at 320 k-points) on 16 vCPUs, summing to 8.9 min.", "BoltzTraP2, band interpolation and Boltzmann transport, 4 runs (14 atoms, 5 bands): from 2 s (20 irreducible k-points) to 3 s (376 irreducible k-points) on 4 vCPUs (Intel Xeon), summing to 9 s.", "Together these used 2.4 vCPU-hours."]}}